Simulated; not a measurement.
{"formula": "Ba6PtP", "space_group": "C2/m", "property": "one free layer's structure and bands, and the energy to peel it off the crystal", "method": {"name": "r²SCAN+rVV10", "program": "dft", "known_error": "In our tests its exfoliation energies lay within the wide scatter of measurements for three crystals and 35% under the one measurement for a fourth, and of gapless layers only graphene has been compared, whose work function it put 0.3 eV too low."}, "notes": ["The layer's values leave out spin–orbit coupling.", "The layer was relaxed with about 14 Å of vacuum between its images, keeping its symmetry, and wasn't tested for distortions or unstable vibrations. Its cell is converged to about 0.3% by its stress, with any steps made between relaxations in fixed cells.", "The space group and the ground state are the bulk crystal's, as are the sizes of the errors in the later notes, though their warnings about the method hold for the layer too."], "caution": "Some of these results are doubtful; see the notes after them.", "values": {"exfoliation_energy_meV_per_Å2": 38.0, "exfoliation_energy_meV_per_atom": 283, "layer_band_gap_eV": 0.0, "layer_states_at_fermi_level_per_eV_per_atom": 1.62, "layer_work_function_eV": 2.43, "layer_magnetic_order": "none", "layer_thickness_between_outermost_nuclei_Å": 4.11, "layer_strain_when_freed_percent": {"least": -1.7, "greatest": 1.7}, "layer_spacing_in_the_crystal_Å": 6.97, "shortest_contact_between_layers_Å": 4.8}, "structure": {"free_layer": {"layer_group_in_its_standard_setting": "cmmm", "cell": {"a": 7.867, "b": 7.867, "gamma": 106.4}, "columns": ["element", "x", "y", "height_Å"], "atoms": [["Ba", 0.2477, 0.2477, -2.053], ["Ba", 0.7523, 0.7523, -2.053], ["Ba", 0.25, 0.75, 0.0], ["Ba", 0.75, 0.25, 0.0], ["Ba", 0.2477, 0.2477, 2.053], ["Ba", 0.7523, 0.7523, 2.053], ["Pt", 0.0, 0.0, 0.0], ["P", 0.5, 0.5, 0.0]], "relaxed_in": "r²SCAN+rVV10"}, "bulk_crystal": {"cell": {"a": 7.922, "b": 13.934, "c": 7.897, "beta": 108.26}, "sites": [["Ba", "4i", 0.253, 0, 0.749], ["Ba", "8j", 0.2453, 0.1514, 0.2495], ["Pt", "2a", 0, 0, 0], ["P", "2d", 0, 0.5, 0.5]], "relaxed_in": "r²SCAN+rVV10", "starting_structure": "a calculated one from the Alexandria database"}}, "ground_state": {"method": "r²SCAN+rVV10", "program": "dft", "energy_above_hull_meV_per_atom": 79, "magnetic_order": "none", "kind_of_order_is_decided_in_this_method": false}, "notes_on_the_results": {"notes": ["Those differ slightly, which adds to the error of any difference between the runs, and can by itself fail a check.", "The shortest contact between the crystal's layers is Ba–Ba, which may be partly a chemical bond, unlike those in the van der Waals crystals of our tests.", "The remaining notes are on the crystal's structure and ground state.", "A rougher run with a net moment of 1 μB held in the primitive cell lay 6.8 meV per atom lower, so a state with moments probably lies lower."]}, "run_times": {"this_property": ["r²SCAN+rVV10 single point, 3 runs (8 atoms, 490 k-points): 23 to 30 s each on 16 vCPUs (AMD EPYC), summing to 76 s.", "r²SCAN+rVV10 single point, 3 runs (8 atoms, 49 k-points, cell with vacuum): from 33 s to 14 min (spin-polarised) on 16 vCPUs, summing to 25 min.", "r²SCAN+rVV10 single point (8 atoms, 49 k-points, cell with vacuum): 35 s on 4 vCPUs (AMD EPYC).", "r²SCAN+rVV10 relaxation in a fixed cell, 6 runs (8 atoms, 49 k-points, cell with vacuum): from 57 s to 1.7 min (both of those: 3 steps) on 16 vCPUs, summing to 8.8 min.", "r²SCAN+rVV10 single point with band energies (8 atoms, 49 k-points, bands at 68 k-points, cell with vacuum): 40 s on 16 vCPUs (AMD EPYC).", "Together these used 9.5 vCPU-hours."]}}